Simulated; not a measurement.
{"formula": "Au6AlSn", "space_group": "C2/m", "property": "orbital make-up of the electronic states", "method": {"name": "r²SCAN, with Löwdin's projections of the states", "program": "our DFT code", "known_error": "In our tests on 61 crystals, our DFT code and VASP agreed within 0.05 eV on a centre and 1 point on a share nine times in ten, but another choice of orbitals often changes a share by 10 to 60% of itself, and typically moves a centre by 0.1 eV, or by 0.3 for an early metal's d and 0.7 for a metal's p."}, "notes": ["Our DFT code projects the states on free atoms' orbitals, made orthogonal by Löwdin's method, and our own script averages over energy, so counts and shares are approximate.", "A shell's centre is the mean energy of the middle 80% of its filled states, over all its element's atoms, and its marks are the means around their 10% and 90% points. Its count includes its share of the bonds, so a formally empty shell has one too.", "Energies are from the Fermi level, and states are counted down to −12 eV, or −17 for Al 3p, Sn 5s and Sn 5p. A shell may have gaps between its marks, so its centre is a mean and needn't be a level. Weight in a distant band can pull a mark far out, and the centre too.", "Densities of states are of both spins, and are converged to about 5%, except beside narrow peaks and in dips. Those at the Fermi level are averaged over about 0.1 eV, so beside a steep edge they take in its tail.", "These states are calculated without spin–orbit coupling, which would split Au 5d and Sn 5p."], "caution": "Some of these results are doubtful; see the notes after them.", "values": {"filled_shells": {"Au 5d": {"electrons_per_atom": 9.7, "centre_eV": -4.63, "lower_mark_eV": -6.4, "upper_mark_eV": -2.8}, "Al 3p": {"electrons_per_atom": 2.3, "centre_eV": -4.52, "lower_mark_eV": -8.0, "upper_mark_eV": -0.7}, "Sn 5s": {"electrons_per_atom": 1.7, "centre_eV": -6.82, "lower_mark_eV": -9.9, "upper_mark_eV": -1.0}, "Sn 5p": {"electrons_per_atom": 2.6, "centre_eV": -4.15, "lower_mark_eV": -7.3, "upper_mark_eV": -0.6}}, "states_at_the_fermi_level_per_eV_per_atom": 0.26, "mean_states_per_eV_per_atom_in_ranges_from_the_fermi_level": {"−1.5 to 0 eV": 0.34, "−0.3 to 0 eV": 0.29, "0 to 0.3 eV": 0.27, "0 to 1.5 eV": 0.26}, "shares_at_the_fermi_level_percent": {"Au 5d": 19, "Sn 5p": 18, "Al 3p": 12, "Sn 5s": 3, "the rest": 47}, "states_at_the_fermi_level_per_eV_per_atom_of_its_element": {"Au 5d": 0.067, "Al 3p": 0.25, "Sn 5s": 0.072, "Sn 5p": 0.39}}, "structure": {"cell": {"a": 7.438, "b": 7.24, "c": 6.568, "beta": 122.63}, "sites": [["Au", "4i", 0.2851, 0, 0.4633], ["Au", "8j", 0.0961, 0.2134, 0.7534], ["Al", "2a", 0, 0, 0], ["Sn", "2b", 0, 0.5, 0]], "relaxed_in": "r²SCAN", "starting_structure": "a calculated one from the Alexandria database"}, "ground_state": {"method": "r²SCAN", "program": "our DFT code", "energy_above_hull_meV_per_atom": 59, "magnetic_order": "none"}, "notes_on_the_results": {"notes": ["Within 1.5 eV of the Fermi level the density of states, per eV and atom and averaged over about 0.1 eV, is highest (0.40) at −0.50 eV. Within 1.5 eV of the Fermi level it is lowest (0.23) at +0.90 eV.", "The rest of the states lies in shells that aren't named, such as most elements' outer s, or in no orbital, as between the atoms. At the Fermi level it is so large that the named shells are a poor description. Most metals' empty p shells aren't projected on, so their neighbours' counts and shares take in part of that weight."]}, "run_times": {"this_property": ["Our DFT code, r²SCAN single point with density of states (8 atoms, 448 k-points, 2,352-point k-mesh for the density of states): 47 s on 16 vCPUs (Intel Xeon)."]}}